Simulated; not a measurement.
{"formula": "TmAs", "space_group": "Fm-3m", "property": "relaxed structure and ground state", "method": {"name": "r²SCAN+D3", "program": "our DFT code", "in_general": "The crystal is relaxed with density functional theory in our DFT code, a plane-wave PAW code, using r²SCAN+D3, with spin. That is r²SCAN, a meta-GGA functional, with the D3(BJ) correction for dispersion forces. DFT starts from a learned potential's guess (PET-MAD or PET-OMat) where that lies near the starting structure, and from the starting structure too where the guess goes far. A few collinear magnetic orders are tried wherever a moment survives, and the relaxation keeps the starting symmetry unless such an order lowers it. All this is at 0 K, for perfectly ordered crystals, without zero-point energy, spin–orbit coupling or a Hubbard U. D3 adds an attraction between pairs of atoms, whose strength goes by their elements and their numbers of neighbours. It is used with Becke–Johnson damping and without its three-body term. D4 has one, but its pair terms differ too, since they depend on charges and have other fitted numbers. In the binding between layers, chains or molecules, that difference outweighed the triples in about half of 38 crystals that we compared. For some elements the pairs' strength can change abruptly with the number of neighbours, which put steps of up to 75 meV per atom in the energies of their measured crystals as we scaled the cells. Such steps turned up with Cr, Mn, Fe, Co, Ni, Ge, Mo, Tc, Ru, Pd, In, Sn, W, Re, Tl and Pb, though seldom with some of them.", "caveats": ["Holding 4f in the core leaves false steps in formation energy. Beyond La's own error against measurement, our sesquioxides in plain r²SCAN are bound too weakly by 0.4 eV for each Pr, 0.25 for Nd and 0.1 for Sm, and too strongly by up to 0.1 for Tb to Er and 0.2 for Tm.", "The steps are smaller in alloys. The energy above competing phases mostly cancels these steps. A frozen 4f shell overstates the lanthanides' contraction. In our r²SCAN tests against measured cells, insulators' volumes were typically 2% too large with Pr or Nd and 1 to 2% too small with Dy to Tm, against 0.5% too large with Y, La or Lu.", "Our PAW files hold the 4f electrons of Tm in the core, as those of a trivalent ion, so its 4f moments and levels are left out unless a method treats that shell by name."]}, "notes": ["Tm is calculated as trivalent, with its 4f electrons held in the core, so their moment and levels are left out. Its PAW file is pslibrary's, regenerated by Quantum ESPRESSO 7.5's atomic code with an added f projector that was set by agreement with VASP.", "Holding 4f in the core leaves false steps in formation energy. Beyond La's own error against measurement, our sesquioxides in plain r²SCAN are bound too weakly by 0.4 eV for each Pr, 0.25 for Nd and 0.1 for Sm, and too strongly by up to 0.1 for Tb to Er and 0.2 for Tm. Gd's and Lu's, with 4f in the valence, are 0.15 and 0.2 too weak on that scale. The steps are smaller in alloys. The energy above competing phases mostly cancels these steps. A frozen 4f shell overstates the lanthanides' contraction. In our r²SCAN tests against measured cells, insulators' volumes were typically 2% too large with Pr or Nd and 1 to 2% too small with Dy to Tm, against 0.5% too large with Y, La or Lu."], "structure": {"cell": {"a": 5.686}, "sites": [["Tm", "4a", 0, 0, 0], ["As", "4b", 0.5, 0.5, 0.5]], "relaxed_in": "r²SCAN+D3", "starting_structure": "a measured one from the Crystallography Open Database", "before_relaxation": {"space_group": "Fm-3m", "cell": {"a": 5.711}, "sites": [["Tm", "4a", 0, 0, 0], ["As", "4b", 0.5, 0.5, 0.5]]}}, "values": {"volume_Å3_per_atom": 22.98, "density_g_per_cm3": 8.81, "formation_energy_eV_per_atom": -1.806, "band_gap_eV": 0.0, "magnetic_order_without_4f_moments": "none"}, "measured": ["Measured at an unlisted temperature: a = 5.711 Å (Wyckoff, Crystal Structures, volume 1, 1963; COD 9008750). The relaxed volume is 1.3% smaller."], "notes_on_the_results": {"notes": ["Relaxed TmAs: space group Fm-3m, 2 atoms in the primitive cell, 22.98 Å³ per atom, 8.81 g/cm³", "Neighbours: Tm has 6 As at 2.84 Å [TmAs₆ octahedron]. As has 6 Tm at 2.84 Å.", "Formation energy: −1.806 eV per atom, from hcp Tm (space group P6_3/mmc, with weak ferromagnetic 5d moments in r²SCAN+D3) and grey As (space group R-3m).", "Magnetism: no moments. No lower state came from starting with parallel spins. Tm's 4f moment is left out, since its 4f electrons are held in the core.", "Band gap (r²SCAN+D3): none, so it is a metal. Its electrons could fill whole bands, but these overlap the next by at least 0.79 eV. The density of states at the Fermi level, averaged over about 0.1 eV, is 0.08 per eV per atom."]}, "run_times": {"this_calculation": ["Our DFT code, r²SCAN+D3 single point, 4 runs (2 atoms): from 1 s (11×11×11 k-mesh, light settings) to 4 s (11×11×11 k-mesh, spin-polarised, light settings) on 4 vCPUs (AMD EPYC), summing to 10 s.", "Our DFT code, r²SCAN+D3 relaxation, 2 runs (2 atoms): 8 s (17×17×17 k-mesh, 4 steps) and 10 s (2,000 k-points, 7 steps) on 4 vCPUs (AMD EPYC).", "Our DFT code, r²SCAN+D3 single point with band energies (2 atoms, 1,024 k-points, bands at 145 k-points): 6 s on 4 vCPUs (Intel Xeon).", "s-dftd3, D3 dispersion energies at several volumes (2 atoms): 1 s on 4 vCPUs (AMD EPYC).", "Together these used 2.3 vCPU-minutes."]}}